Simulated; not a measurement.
{"formula": "BaPt3GaSi", "space_group": "Cmcm", "property": "optical response and colour of a metal", "method": {"name": "r²SCAN", "program": "dft", "known_error": "In our tests on 21 metals, its reflectance near 633 nm missed the measured one by 4 percentage points in the median, but by 19 to 28 in copper, TiN and AuAl₂, and in an earlier test by 38 in VN."}, "notes": ["The spectrum is that of independent particles, without local fields or spin–orbit coupling. The free electrons' damping isn't calculated, but taken as 0.1 eV. The transitions between bands are smeared by 0.1 eV, and their lifetimes, which would smooth peaks and dips, are left out.", "A reflectance is a flat surface's at normal incidence, and the colour is that of its mirror reflection in daylight. They and ε are means over polarisations. The film is free-standing and has that mean ε, and the sunlight is AM1.5G. The sphere is far smaller than the wavelength, and a value for a range is a mean over photon energy. The dip is the lowest clear local minimum from 390 to 750 nm, and its place is only rough.", "The lowest plasmon is taken as the first energy at which ε₁ rises through zero with an ε₂ under 2, or under 5 if that zero is sharp. The strongest peak of energy loss can lie far higher. Over 8 eV ε₁ often grazes zero, so the plasmon can be many eV wide, and another zero could have counted. Its energy hasn't been tested against measurement."], "values": {"unscreened_plasma_energy_of_free_electrons_eV": 4.41, "least_unscreened_plasma_energy_over_polarisations_eV": 2.39, "polarisation_of_plasmon_and_onset": "along c", "lowest_plasmon_eV": 11.46, "interband_onset_eV": null, "reflectance_percent": {"450 nm": 40, "550 nm": 40, "633 nm": 47, "650 nm": 48}, "permittivity_at_633_nm": {"ε1": 0.3, "ε2": 12}, "dip_in_reflectance": {"wavelength_nm": 500, "reflectance_percent": 38}, "interband_ε2": {"0.5 eV": 27, "0.75 eV": 20, "1 eV": 18, "1.25 eV": 14, "1.5 eV": 13, "2 eV": 11, "3 eV": 14, "5 eV": 5.4}, "colour_CIELAB": {"L*": 70, "a*": 6, "b*": 2, "C*": 6}, "sunlight_absorbed_by_an_opaque_piece_percent": 47, "daylight_through_a_10_nm_film_percent": 41, "width_of_hyperbolic_range_eV": 0.0, "absorption_of_a_small_sphere_in_water_um2_per_um3": {"400 to 700 nm": 19, "700 to 1350 nm": 7.6}, "mean_interband_ε2_from_800_to_2500_nm": 17}, "structure": {"cell": {"a": 5.818, "b": 14.162, "c": 6.445}, "sites": [["Ba", "4c", 0, 0.2503, 0.25], ["Pt", "4c", 0, 0.7347, 0.25], ["Pt", "8e", 0.2523, 0, 0], ["Ga", "4c", 0, 0.9092, 0.25], ["Si", "4c", 0, 0.5707, 0.25]], "relaxed_in": "r²SCAN", "starting_structure": "a calculated one from the Alexandria database"}, "ground_state": {"method": "r²SCAN", "program": "dft", "energy_above_hull_meV_per_atom": 77, "magnetic_order": "none"}, "notes_on_the_results": {"notes": ["The free electrons' plasma energy is 4.41 eV (2.4 along a, 4.3 along b and 5.9 along c). The plasmon is given for light polarised along c, where the crystal conducts best. That polarisation's ε₁ first rises through zero at 2.08 eV, but with an ε₂ of 8.8 that is too damped to count as a plasmon. The lowest zero that is sharp, or has little loss, is the plasmon at 11.46 eV.", "Up to 8 eV, the mean ε₂ of the transitions between bands has a local peak of 14 at 3.1 eV. For light polarised along c, the ε₂ of the transitions between bands is already over 1 at 0.3 eV, the lowest energy that is looked at, so no onset is given. A clear window, in which it stays under 1 just above the plasmon, is looked for only where the plasmon lies under 5 eV.", "At 633 nm, by axis, ε is 5.9 + 16i along a, −4.4 + 11i along b and −0.63 + 9.0i along c. Depending on the polarisation, it reflects 45% along a, 54% along b and 42% along c, a contrast of 12 points.", "The absorption of a small sphere of it in water has no strong, clear peak between 0.5 and 5 eV, but rises to 73 μm² per μm³ by 5 eV. The sphere's plasmon needs ε₁ near −3.5 and a small ε₂.", "From 0.65 eV to 2.49 eV, ε₁ is negative for one polarisation and positive for another, and that is the widest of several such stretches. But to count as hyperbolic it has to be larger in size than ε₂ in both, and no such range is 0.05 eV wide. Within that stretch it comes nearest at 1.40 eV, where ε is 13 + 14i along a, −9.7 + 20i along b and −11 + 8.1i along c."]}, "run_times": {"this_property": ["r²SCAN single point with independent-particle optics (12 atoms, 216 k-points, 108-point k-mesh for the optics, 199 bands, k·p interpolation between the k-points): 2.4 min on 4 vCPUs (Intel Xeon)."]}}